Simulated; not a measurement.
{"formula": "LiInP2O7", "space_group": "P2_1", "property": "surface energy and band edges", "of": {"face": "(0 0 1)", "termination": "half a plane of O, with PO at 1.35 Å, half a plane of O at 1.70 Å and O at 2.41 Å beneath it as cut"}, "method": {"name": "r²SCAN on a slab, with HSE06 for the band edges that are marked so", "program": "dft", "known_error": "In our tests on ten faces, ionisation energies were on average 0.4 eV off in HSE06 and 0.8 in r²SCAN, and up to 1.1 and 1.7 too low (MgO), and seven faces' affinities 0.3 and 0.4 eV off on average, and up to 0.9 and 1.2; the surface energy is untested."}, "notes": ["The band edges are the crystal's own, and leave out the face's states in the gap.", "The cut isn't flat, but goes round some atoms.", "The cut breaks 4.8 In–O (2.12 Å) and 4.8 Li–O (2.04 Å) bonds per nm², for the two new faces together.", "The slab is bare and stoichiometric. A learned potential (PET-OMat) chose its cut and starting positions, from which r²SCAN relaxed it, with its middle held. A reconstruction may have been missed.", "The remaining notes are on the crystal's structure and ground state.", "The gap in r²SCAN is typically 20 to 30% too narrow, by our tests."], "caution": "Some of these results are doubtful; see the notes after them.", "values": {"surface_energy_J_per_m2": 1.02, "ionisation_energy_eV": 10.41, "electron_affinity_eV": 5.39, "ionisation_energy_hse06_eV": 11.32, "electron_affinity_hse06_eV": 5.12, "gap_at_face_eV": 2.77, "filled_surface_states_above_valence_top_eV": 2.0, "empty_surface_states_below_conduction_bottom_eV": 0.25, "tensile_surface_stress_averaged_over_directions_N_per_m": 0.0, "outer_atoms_move_out_from_slab_middle_A": {"O": -0.04}}, "structure": {"cell": {"a": 4.915, "b": 8.461, "c": 7.098, "beta": 109.65}, "sites": [["Li", "2a", 0.1883, 0, 0.1676], ["In", "2a", 0.2165, 0.3579, 0.2326], ["P", "2a", 0.2012, 0.0706, 0.5776], ["P", "2a", 0.4039, 0.6771, 0.0314], ["O", "2a", 0.0682, 0.5444, 0.3697], ["O", "2a", 0.1377, 0.1524, 0.3766], ["O", "2a", 0.2101, 0.8226, 0.9934], ["O", "2a", 0.2336, 0.5234, 0.0047], ["O", "2a", 0.3658, 0.9183, 0.5802], ["O", "2a", 0.3915, 0.1751, 0.0885], ["O", "2a", 0.4051, 0.1939, 0.7365]], "relaxed_in": "r²SCAN", "starting_structure": "a calculated one from the Materials Project", "slab": {"atoms": 66, "thickness_A": 20.1, "surface_cell": {"a": 4.91, "b": 8.46, "gamma": 90.0}}}, "ground_state": {"method": "r²SCAN", "program": "dft", "energy_above_hull_meV_per_atom": 0, "magnetic_order": "none"}, "notes_on_the_results": {"notes": ["The surface stress isn't converged with thickness: a thinner slab gives 0.2 N/m."]}, "run_times": {"this_property": ["The learned potential PET-OMat, first guess at the structure, which DFT may not use (22 atoms): 10 s on 4 vCPUs (AMD EPYC).", "The learned potential PET-OMat, screening and relaxations of candidate slabs, 4 runs (at most 128 atoms): from 2.9 min (1 face) to 12 min (12 faces) on 16 vCPUs, summing to 22 min.", "r²SCAN relaxation in a fixed cell, 7 runs (cell with vacuum): from 31 s (44 atoms, 8 k-points, 8 steps) to 5.8 min (132 atoms, 24 k-points, 6 steps) on 16 vCPUs (AMD EPYC), summing to 17 min.", "r²SCAN single point, 16 runs: from 11 s (44 atoms, 3×3×3 k-mesh) to 9.1 min (132 atoms, 48 k-points, cell with vacuum) on 16 vCPUs (AMD EPYC), summing to 29 min.", "r²SCAN single point, 4 runs: from 15 s (22 atoms, 54 k-points) to 30 s (44 atoms, 6 k-points, cell with vacuum) on 4 vCPUs (AMD EPYC), summing to 89 s.", "r²SCAN single point with band energies, 3 runs (cell with vacuum): from 35 s (66 atoms, 15 k-points, bands at 22 k-points) to 13 min (132 atoms, 48 k-points, bands at 17 k-points) on 16 vCPUs (AMD EPYC), summing to 15 min.", "r²SCAN single point with band energies, 2 runs (22 atoms, bands at 1 k-point): 13 s (24 k-points) and 13 s (36 k-points) on 4 vCPUs (AMD EPYC).", "HSE06 single point with band energies (22 atoms, 24 k-points, bands at 1 k-point): 22 s on 16 vCPUs (AMD EPYC).", "HSE06 single point, 3 runs (cell with vacuum): from 33 s (44 atoms, 6 k-points) to 3.8 min (88 atoms, 9 k-points) on 16 vCPUs (AMD EPYC), summing to 5.3 min.", "Together these used 24 vCPU-hours.", "These runs were for 4 cuts of its faces together."]}}